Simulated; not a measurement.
{"formula": "MgPd5Al2", "space_group": "Pbam", "property": "optical response and colour of a metal", "method": {"name": "r²SCAN", "program": "dft", "known_error": "In our tests on 21 metals, its reflectance near 633 nm missed the measured one by 4 percentage points in the median, but by 19 to 28 in copper, TiN and AuAl₂, and in an earlier test by 38 in VN."}, "notes": ["The spectrum is that of independent particles, without local fields or spin–orbit coupling. The free electrons' damping isn't calculated, but taken as 0.1 eV. The transitions between bands are smeared by 0.1 eV, and their lifetimes, which would smooth peaks and dips, are left out.", "A reflectance is a flat surface's at normal incidence, and the colour is that of its mirror reflection in daylight. They and ε are means over polarisations. The film is free-standing and has that mean ε, and the sunlight is AM1.5G. The sphere is far smaller than the wavelength, and a value for a range is a mean over photon energy.", "The lowest plasmon is taken as the first energy at which ε₁ rises through zero with an ε₂ under 2, or under 5 if that zero is sharp. The strongest peak of energy loss can lie far higher. Over 8 eV ε₁ often grazes zero, so the plasmon can be many eV wide, and another zero could have counted. Its energy hasn't been tested against measurement."], "structure": {"cell": {"a": 5.401, "b": 10.6, "c": 4.079}, "sites": [["Mg", "2a", 0, 0, 0], ["Pd", "2c", 0, 0.5, 0], ["Pd", "4g", 0.0934, 0.2385, 0], ["Pd", "4h", 0.1977, 0.8869, 0.5], ["Al", "4h", 0.1738, 0.6395, 0.5]], "relaxed_in": "r²SCAN", "starting_structure": "a calculated one from the Alexandria database"}, "values": {"unscreened_plasma_energy_of_free_electrons_eV": 3.8, "least_unscreened_plasma_energy_over_polarisations_eV": 3.35, "polarisation_of_plasmon_and_onset": "along b", "lowest_plasmon_eV": 15.18, "interband_onset_eV": null, "reflectance_percent": {"450 nm": 56, "550 nm": 65, "633 nm": 67, "650 nm": 67}, "permittivity_at_633_nm": {"ε1": -11, "ε2": 19}, "interband_ε2": {"0.5 eV": 59, "0.75 eV": 70, "1 eV": 57, "1.25 eV": 43, "1.5 eV": 34, "2 eV": 19, "3 eV": 9.2, "5 eV": 5.1}, "plasmonic_quality_−ε1/ε2_at_633_nm": 0.58, "colour_CIELAB": {"L*": 84, "a*": 0, "b*": 8, "C*": 8}, "sunlight_absorbed_by_an_opaque_piece_percent": 34, "daylight_through_a_10_nm_film_percent": 27, "width_of_hyperbolic_range_eV": 0.0, "absorption_of_a_small_sphere_in_water_um2_per_um3": {"400 to 700 nm": 21, "700 to 1350 nm": 3.6}, "mean_interband_ε2_from_800_to_2500_nm": 53}, "ground_state": {"method": "r²SCAN", "program": "dft", "energy_above_hull_meV_per_atom": 47, "magnetic_order": "none"}, "notes_on_the_results": {"notes": ["The free electrons' plasma energy is 3.80 eV (3.4 along a, 4.4 along b and 3.5 along c). The plasmon is given for light polarised along b, where the crystal conducts best. That polarisation's ε₁ first rises through zero at 4.81 eV, but with an ε₂ of 5.0 that is too damped to count as a plasmon. The lowest zero that is sharp, or has little loss, is the plasmon at 15.18 eV.", "For light polarised along b, the ε₂ of the transitions between bands is already over 1 at 0.3 eV, the lowest energy that is looked at, so no onset is given. A clear window, in which it stays under 1 just above the plasmon, is looked for only where the plasmon lies under 5 eV.", "At 633 nm, depending on the polarisation, it reflects 65% along a, 72% along b and 64% along c, a contrast of 8 points.", "The absorption of a small sphere of it in water has no strong, clear peak between 0.5 and 5 eV, but rises to 66 μm² per μm³ by 5 eV. The sphere's plasmon needs ε₁ near −3.5 and a small ε₂.", "From 6.42 eV to 7.07 eV, ε₁ is negative for one polarisation and positive for another, and that is the widest of several such stretches. But to count as hyperbolic it has to be larger in size than ε₂ in both, and no such range is 0.05 eV wide. Within that stretch it comes nearest at 6.80 eV, where ε is −0.13 + 4.4i along a, −0.03 + 4.3i along b and 0.18 + 4.2i along c."]}, "run_times": {"this_property": ["r²SCAN single point with independent-particle optics (16 atoms, 252 k-points, 126-point k-mesh for the optics, 230 bands, k·p interpolation between the k-points): 5.4 min on 4 vCPUs (Intel Xeon)."]}}